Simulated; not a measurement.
{"defect": "interstitial O", "stack": "amorphous SiO₂ between Mo(110) electrodes with 1.8 more O per nm²", "series": ["Interstitial O, in a stack of amorphous SiO₂ between Mo(110) electrodes with 1.8 more O per nm², by its depth", "Interstitials in the middle of the oxide, in a stack of amorphous SiO₂ between Mo(110) electrodes with 1.8 more O per nm², by the element", "Interstitial O in the middle of the oxide, for amorphous SiO₂ between electrodes, by the electrode"], "model": "The clean cell has 210 atoms and an area of 112 Å², with sides of 10.3 and 10.9 Å. It repeats the electrode and the oxide with no vacuum, so it's a shorted capacitor with two interfaces, whose outer planes of metal are 19.5 Å apart. The electrode is 5 atomic planes of bcc Mo(110). It has r²SCAN's lattice. The oxide has 2 O atoms beyond its formula for each interface. The learned potential PET-MAD melted the oxide and cooled it over 19 ps to its bulk's density, with springs that kept the electrode whole, the silica fully bonded and the layers from mixing. r²SCAN took the lowest of 2 such stacks, tried 14 local disturbances on it (none of the last round lowered it by over 0.06 eV), and relaxed its atoms and period. It is one model, and a real interface has many structures. A barrier comes from a straight line through the oxide's inner potentials, extended towards the metal, though in a glass they can bend. ", "method": "Plane-wave PAW DFT, with waves that fade out about a cutoff of 510 eV and end at 561, a shifted 2×2×1 k-mesh and 0.2 eV of Gaussian smearing, extrapolated to none. The meta-GGA r²SCAN and the screened hybrid HSE06 each relaxed all the atoms, and the meta-GGA LAK is a single point on r²SCAN's structures. Each functional's last run had a search for lower electronic states, and a free spin unless a note says otherwise. A hybrid gives the oxide the widest gap of these, and is the least suited to the metal. The learned potential PET-MAD relaxed 79 starts at this site. r²SCAN relaxed 7 of the resulting forms, and then the lowest with its ions moved as for a higher and a lower charge. HSE06 began from r²SCAN's lowest, from any near rival of another charge, and with those moves if a level lay near the Fermi level. Before r²SCAN's lowest form was chosen, another learned potential relaxed 64 distortions of the best so far, and r²SCAN relaxed 1 of the new forms that it gave. The lattice is the clean stack's. Every formation energy includes r²SCAN's step to a 4×4×1 mesh, which is −0.05 eV. The oxide's band edges are its bulk's in the same functional, lined up by the potential at its inner atoms. A glass's lie in the tails of its bands. The cell is neutral, so any charge on the defect comes from the electrodes, whose Fermi level sets it. Every value is for this cell's 8.9 × 10¹³ defects per cm², with no correction to a lone defect. Inside the oxide that density favours smaller charges, lowers a positive defect's levels and raises a negative one's. No value has vibrations or temperature.", "known_errors": "Against 10 measured barriers for electrons, in stacks with stoichiometric interfaces, HSE06 was 1.34 eV off on average (42% of their size), mostly too low. That failed our check, as it did no better between like cases than predicting no change. Against 8 measured barriers for electrons, in stacks with oxidised interfaces, HSE06 was 0.80 eV off on average (25% of their size), mostly too low. That failed our check, as it did no better between like cases than predicting no change. A defect's shift of the barrier had the measured sign in 9 of 9 cases in HSE06, as a median over sites, though 7 of those medians were under 0.1 eV. No formation energy or size of a shift was checked. Where this model's barriers differ from a real gate's, a defect inside the oxide can take another charge there, and its energy differs by about its charge times that. In r²SCAN, doubling the cell's area (at one k-point) lowered the formation energies of charged defects inside the oxide by 0.07 to 0.21 eV in HfO₂ (four cases, averaging 3.5% of their mean size) and by 0.4 to 0.5 eV in SiO₂ (three, 23%). It moved two in amorphous Al₂O₃ by −0.1 and +0.7 eV, the second of which had rebuilt the small cell's glass, and two at an interface by up to 0.06 eV. A harder search, from other random starts, agreed within 0.02 eV in 22 of 23 sampled cases, and lowered one O vacancy in a glass by 1.4 eV (23%). Both used only PET-MAD. Further starts from another learned potential lowered 5 of 50 cases by over 0.1 eV, by a median of 0.4 eV (19%) and up to 4.8, and the method says whether this case had those. No search annealed, so a lower form can still be missed, above all in a glass.", "notes": ["In r²SCAN O191 has left its site, 3.4 Å from the electrode's outer plane at interface 1, in the amorphous SiO₂, for a place 2.5 Å away and 1.9 Å from the electrode's outer plane at interface 1. So the values are of the defect together with that rearrangement.", "In HSE06 and r²SCAN the bonding also changed over 5 Å from the defect (5 bonds), which is particular to this model, and the bands' shifts include that dipole. Atoms there moved by up to 2.6 Å, so in another cell the energy could differ by half an eV or more.", "By a continuum model that is good to about a factor of two, with a charge of −2 its periodic copies raise the formation energy by roughly 1.0 eV, against a lone defect's between the same electrodes.", "Only places within 3 to 4 Å of one void were tried, and in a glass a search from 1 Å away has ended half an eV apart."], "conventions": "A formation energy exchanges atoms with O₂ molecules. Edges and peaks count from the Fermi level, and the near atoms' places from the defect, with z rising through the oxide from interface 1 to 2. The barrier runs from the Fermi level to the oxide's conduction edge, and HSE06's is for its own relaxed stack. The bands' shift fades towards a far electrode because the two are shorted. A peak is one in the density of Kohn–Sham states on the oxide's atoms near the defect, between −5 and +2.8 eV, and isn't a charge transition level. An orbital of both spins that lay wholly on those atoms would count as two states. The defect's charge state counts from the clean site, and is inferred from the count of electrons, the spin and the electrode's gain of Bader electrons, where those agree. Other charge states are given if they were found within 0.7 eV in r²SCAN, or 0.35 in HSE06. The electrode's gain is a tenth to four fifths of the charge, since the oxide's polarisation offsets part of it, and its outer layer can take part.", "formation_energy_eV": {"HSE06": -3.61, "LAK": -3.96, "r²SCAN": -3.98}, "inferred_charge_state": {"HSE06": "−2", "LAK": "−2", "r²SCAN": "−2"}, "electron_barrier_of_the_clean_interface_eV": {"HSE06": 2.97, "LAK": 2.46, "r²SCAN": 2.7}, "agreement_of_the_functionals": {"formation_energy": "the same sign in all, with a spread of 0.37 eV, or 10% of its mean size"}, "relaxed_structure": {"HSE06": {"bonds_angstrom": {"O211": {"Si151": 1.57, "Si171": 1.64}}, "new_bonds_between_host_atoms_angstrom": {"Mo65–O182": 2.24, "Mo68–O191": 2.28, "Mo75–O191": 2.06, "O147–Si150": 1.57}, "broken_bonds_angstrom": {"O147–Si151": 3.96, "Si150–O191": 4.31}, "largest_move_of_a_host_atom_angstrom": {"within 5 Å": 2.4, "beyond": 2.56}, "near_atoms_angstrom": {"O211": [0.0, 0.0, 0.0], "Si151": [0.9, 0.01, 1.29], "Si171": [-1.37, -0.31, -0.86], "O99": [-2.23, -0.75, 0.58], "O147": [-0.63, 0.17, -2.35], "O97": [1.98, 1.19, 0.87], "O148": [1.64, -1.41, 1.52], "O120": [-1.32, -1.9, -1.35], "O100": [0.07, 0.22, 2.7], "O108": [-2.47, 0.99, -1.11], "O88": [1.41, 1.84, -1.8], "Si109": [2.53, 1.58, -0.61], "Si150": [0.35, 1.26, -2.91], "O129": [-1.57, 3.01, 0.27], "Si98": [-3.2, -0.04, 1.61], "Si116": [-2.93, 2.15, -0.12], "O194": [3.46, 0.36, -1.18]}}, "r²SCAN": {"bonds_angstrom": {"O211": {"Si151": 1.58, "Si171": 1.65}}, "new_bonds_between_host_atoms_angstrom": {"Mo7–O154": 2.25, "Mo11–O122": 2.45, "Mo65–O182": 2.24, "Mo68–O191": 2.3, "Mo75–O191": 2.07, "O147–Si150": 1.57}, "broken_bonds_angstrom": {"O147–Si151": 3.96, "Si150–O191": 4.3}, "largest_move_of_a_host_atom_angstrom": {"within 5 Å": 2.37, "beyond": 2.53}}}, "other_minima_without_the_electronic_search": {"r²SCAN": [{"eV_higher": 0.24, "bonded_to": "two Si"}, {"eV_higher": 0.74, "bonded_to": "two Si"}, {"eV_higher": 3.98, "bonded_to": "one Si", "spin_in_the_oxide_muB": 0.7}, {"eV_higher": 4.44, "bonded_to": "one O and one Si"}, {"eV_higher": 4.64, "bonded_to": "one Si", "spin_in_the_oxide_muB": 1.0}, {"eV_higher": 6.21, "bonded_to": "one O and one Si"}]}, "electrons": {"HSE06": {"oxide_edges_nearest_the_defect_in_the_clean_stack_eV": {"valence": -4.57, "conduction": 2.9}, "those_edges_as_the_layer_of_defects_shifts_them_eV": {"valence": -3.58, "conduction": 3.89}, "peaks_that_it_adds_in_that_gap": [{"eV": -3.26, "state": "filled", "states_on_the_near_atoms": 6.3, "mostly_on": ["O147", "O120", "O99", "O211"]}, {"eV": -2.56, "state": "filled", "states_on_the_near_atoms": 3.6, "mostly_on": ["O99", "O147", "O108", "O211"]}], "bader_electrons_gained_by_the_electrode": -0.95, "bader_charges": {"O211": -1.68, "Si151": 3.34, "Si171": 3.36}, "their_changes_from_the_clean_stack": {"Si151": 0.0, "Si171": 0.02}, "spin_on_the_near_atoms_muB": 0.0, "shift_of_the_oxide's_bands_eV_by_distance_from_that_interface": {"4 Å": 0.38, "7 Å": 1.02, "11 Å": 0.83, "14 Å": 0.44, "16 Å": 0.21}}, "LAK": {"oxide_edges_nearest_the_defect_in_the_clean_stack_eV": {"valence": -3.81, "conduction": 2.41}, "those_edges_as_the_layer_of_defects_shifts_them_eV": {"valence": -2.88, "conduction": 3.34}, "peaks_that_it_adds_in_that_gap": [{"eV": -2.56, "state": "filled", "states_on_the_near_atoms": 6.2, "mostly_on": ["O147", "O120", "O99", "O211"]}, {"eV": -1.87, "state": "filled", "states_on_the_near_atoms": 3.6, "mostly_on": ["O99", "O147", "O108", "O211"]}], "bader_electrons_gained_by_the_electrode": -0.97, "bader_charges": {"O211": -1.7, "Si151": 3.39, "Si171": 3.4}, "their_changes_from_the_clean_stack": {"Si151": 0.0, "Si171": 0.01}, "spin_on_the_near_atoms_muB": 0.0, "shift_of_the_oxide's_bands_eV_by_distance_from_that_interface": {"4 Å": 0.37, "7 Å": 0.96, "11 Å": 0.76, "14 Å": 0.4, "16 Å": 0.19}}, "r²SCAN": {"oxide_edges_nearest_the_defect_in_the_clean_stack_eV": {"valence": -3.71, "conduction": 2.65}, "those_edges_as_the_layer_of_defects_shifts_them_eV": {"valence": -2.78, "conduction": 3.59}, "peaks_that_it_adds_in_that_gap": [{"eV": -2.46, "state": "filled", "states_on_the_near_atoms": 6.2, "mostly_on": ["O147", "O120", "O99", "O211"]}, {"eV": -1.77, "state": "filled", "states_on_the_near_atoms": 3.6, "mostly_on": ["O99", "O147", "O108", "O211"]}], "bader_electrons_gained_by_the_electrode": -0.95, "bader_charges": {"O211": -1.69, "Si151": 3.36, "Si171": 3.38}, "their_changes_from_the_clean_stack": {"Si151": 0.0, "Si171": 0.02}, "spin_on_the_near_atoms_muB": 0.0, "shift_of_the_oxide's_bands_eV_by_distance_from_that_interface": {"4 Å": 0.37, "7 Å": 0.96, "11 Å": 0.76, "14 Å": 0.4, "16 Å": 0.19}}}, "run_times": ["search of the defect's forms with the learned potential PET-MAD, 2 runs (211 atoms): 238 to 692 s each on 16 vCPUs (AMD EPYC, Intel Xeon).", "relaxation with r²SCAN, 12 runs (210 to 211 atoms): 91 to 2,287 s each on 16 vCPUs (AMD EPYC, Intel Xeon).", "single point with r²SCAN, 4 runs (210 to 211 atoms): 262 to 1,045 s each on 16 vCPUs (AMD EPYC, Intel Xeon).", "relaxations with a learned potential, and not DFT (211 atoms): 15 s on one shared H100.", "single point with HSE06, 3 runs (210 to 211 atoms): 161 to 191 s each on one H200.", "relaxation with HSE06 (210 atoms): 43 s on one H100.", "relaxation with HSE06, 2 runs (210 to 211 atoms): 31 to 50 s each on one H200.", "single point with LAK, 2 runs (210 to 211 atoms): 1,260 to 2,014 s each on 16 vCPUs (AMD EPYC, Intel Xeon)."]}